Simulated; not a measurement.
{"formula": "FePuF6", "space_group": "P-1", "property": "magnetic ground state among collinear orders", "method": {"name": "r²SCAN+U (U = 2.5 eV on Fe and 1 eV on Pu)", "program": "dft", "known_error": "On oxides and halides with a U in our tests, it told rightly whether a magnet has a net moment or is an antiferromagnet in 158 of 184, missed measured ordered moments by 0.3 μB on average, and gave an order to 10 of 11 that really have none."}, "notes": ["The moments are spins alone, and a site's is that within a sphere whose radius is about 0.4 of its atom's shortest bond.", "A label such as F3 counts that element's sites, in the structure's order.", "The values with spin–orbit coupling rest on a further run, with no atom moved and the spins started along c. All the others leave it out. A small change in an actinide's spin doesn't show that the coupling matters little.", "The moments on plutonium are the spins alone, without the orbital moment, which opposes the spin and is usually as large or larger. The real moments on plutonium, and their order, may be quite different, or they may vanish. With five 5f electrons plutonium's real moment is about 1 μB at most, and with six it is zero, so a larger spin here doesn't mean a larger real moment.", "The ground state's two gaps alone don't show whether spin–orbit coupling has inverted the bands.", "In our tests on five chlorides and bromides, the gap in r²SCAN with a U was up to 1.5 eV too narrow. We have tested no fluoride, whose gap may be several eV too narrow.", "With spin–orbit coupling a gap in r²SCAN+U is usually too narrow, unless the bands are inverted, so it needn't be nearer the real one than the gap without."], "caution": "Some of these results are doubtful; see the notes after them.", "structure": {"cell": {"a": 4.383, "b": 5.259, "c": 5.403, "alpha": 73.51, "beta": 68.8, "gamma": 80.78}, "sites": [["Fe", "1a", 0, 0, 0], ["Pu", "1h", 0.5, 0.5, 0.5], ["F", "2i", 0.0463, 0.7232, 0.3293], ["F", "2i", 0.3097, 0.8196, 0.7366], ["F", "2i", 0.3186, 0.2376, 0.9487]], "relaxed_in": "r²SCAN+U (U = 2.5 eV on Fe and 1 eV on Pu)", "starting_structure": "a calculated one from the Alexandria database"}, "values": {"magnetic_order": "ferrimagnetic", "kind_of_order_is_decided_in_this_method": true, "net_moment_μB_per_formula_unit": 0.0, "site_moments_μB": {"Fe": 4.06, "Pu": -4.35, "F3": 0.1, "F1": 0.08, "F2": 0.09}, "with_spin_orbit": {"sizes_of_spin_moments_μB": {"Fe": 4.04, "Pu": 4.18}, "net_spin_moment_μB_per_formula_unit": 0.14}, "without_it_on_the_same_k_points": {"sizes_of_spin_moments_μB": {"Fe": 4.06, "Pu": 4.35}, "net_spin_moment_μB_per_formula_unit": 0.0}, "list_of_orders": [{"order": "the ground state's order (spins opposed in all of the Fe–Pu pairs at 3.54 Å, all at 4.13 Å and all at 4.19 Å)", "energy_meV_per_magnetic_atom": -18.1}, {"order": "spins opposed in all of the Fe–Pu pairs at 3.54 Å, half at 4.13 Å and all at 4.19 Å", "energy_meV_per_magnetic_atom": -17.3}, {"order": "spins opposed in all of the Fe–Pu pairs at 3.54 Å, all at 4.13 Å and half at 4.19 Å", "energy_meV_per_magnetic_atom": -16.3}, {"order": "spins opposed in all of the Fe–Pu pairs at 3.54 Å, none at 4.13 Å and all at 4.19 Å", "energy_meV_per_magnetic_atom": -15.7}, {"order": "parallel spins", "energy_meV_per_magnetic_atom": 0}]}, "ground_state": {"method": "r²SCAN+U", "program": "dft", "energy_above_hull_meV_per_atom": 81}, "notes_on_the_results": {"notes": ["By their coarse meshes of k-points, the list's energies can be several meV off.", "The crystal's relaxation moved far from the starting structure.", "The crystal's relaxation began in space group C2/m with 8 atoms in the primitive cell, and didn't keep that symmetry.", "Spins are opposed in all of the Fe–Pu pairs at 3.54 Å and in all at 4.11 Å. The pairs that F bridges at over 140° are Fe–F–Pu at 4.11 Å (157°), all opposed.", "This is the lowest state found from 15 collinear starts. The list's distances and energies, per Fe or Pu atom, are from rougher runs with fewer k-points, on the structure relaxed from parallel spins. With the two compared states relaxed and with the full k-points, this state lies 20 meV per Fe or Pu atom below parallel spins. The list leaves out further states, from −15.2 up.", "The electrons with a U may settle in several states, and this is the lowest that a search found in this cell. The orbitals with a U have less symmetry than the starting structure, and the atoms were free to follow. An order of f orbitals can distort a crystal far more here than it really does."]}}